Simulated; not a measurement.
{"formula": "KTl2TaBr8", "space_group": "P-1", "property": "relaxed structure and formation energy", "method": {"name": "r²SCAN+rVV10", "program": "our DFT code", "known_error": "On layered crystals in our tests, it missed measured formation enthalpies by 0.08 eV per atom and volumes by 1.9% on average. Its competing phases and elements may have used any of our builds. Put on one zero, their energies agreed within 0.13 meV per atom in nine of ten, but about one magnetic run in fifty ended in another state."}, "notes": ["The values with spin–orbit coupling rest on a further run, with no atom moved. All the others leave it out. In our tests on six compounds, our DFT code and VASP differed by 0.01 eV per atom on average in the coupling's effect on the formation energy.", "The hull is built from a list of measured and predicted phases of these elements, in the same method. Most of those were relaxed by a learned potential and then loosely by DFT, which in a few left the potential's cell as it was.", "In our tests the cohesive energies of 22 transition metals missed by 0.4 eV per atom on average, and a compound carries its elements' errors in proportion.", "Without spin–orbit coupling, which lowers free atoms of Tl, Pb, Bi and Po, the cohesive energy is too high.", "A label such as Br1 counts that element's sites, in the structure's order.", "Our list of phases has no other structure of this formula, so none was compared.", "The gap of a halide in r²SCAN+rVV10 is typically 25 to 35% too narrow, by our tests.", "With spin–orbit coupling a gap in r²SCAN+rVV10 is usually too narrow, so it needn't be nearer the real one than the gap without."], "caution": "Some of these results are doubtful; see the notes after them.", "values": {"formation_energy_eV_per_atom": -1.134, "energy_above_hull_meV_per_atom": 55, "cohesive_energy_eV_per_atom": 3.29, "band_gap_eV": 1.19, "gap_is_direct": true, "least_direct_gap_eV": 1.19, "density_g_per_cm3": 5.17, "volume_Å3_per_atom": 33.95, "magnetic_order": "none", "formation_energy_with_spin_orbit_eV_per_atom": -1.106, "band_gap_with_spin_orbit_eV": 1.07, "least_direct_gap_with_spin_orbit_eV": 1.09, "dimensions_of_bonding": 2, "is_polar": false, "nearest_neighbours_Å": {"Ta–Br": 2.48, "Tl–Br": 2.99, "K–Br": 3.24}, "neighbours": {"K": "6 Br (2 at 3.24, 2 at 3.27 and 2 at 3.38 Å)", "Tl": "3 Br (1 at 2.99, 1 at 3.00 and 1 at 3.37 Å, the nearest two 78° apart) [TlBr₃, with angles of 78, 81 and 87°; 2 more Br at 3.60 to 3.62 Å]", "Ta": "6 Br (2 at 2.48, 2 at 2.54 and 2 at 2.55 Å) [TaBr₆ octahedron]", "Br1": "1 Ta at 2.55 Å, 1 Tl at 3.37 Å and 1 K at 3.38 Å", "Br2": "1 Ta at 2.54 Å and 1 K at 3.27 Å", "Br3": "1 Ta at 2.48 Å", "Br4": "2 Tl at 2.99 and 3.00 Å and 1 K at 3.24 Å"}, "lowest_mixture_of_other_formulas": [{"formula": "TlTaBr6", "space_group": "C2/c", "share_of_atoms": 0.667, "formation_energy_eV_per_atom": -1.049, "structure_is_from": "Alexandria"}, {"formula": "KBr", "space_group": "Fm-3m", "share_of_atoms": 0.167, "formation_energy_eV_per_atom": -1.979, "structure_is_from": "the Materials Project"}, {"formula": "TlBr", "space_group": "Pm-3m", "share_of_atoms": 0.167, "formation_energy_eV_per_atom": -0.954, "structure_is_from": "the Materials Project"}], "energy_above_that_mixture_meV_per_atom": 55}, "structure": {"cell": {"a": 6.785, "b": 7.383, "c": 8.923, "alpha": 74.48, "beta": 78.3, "gamma": 72.68}, "sites": [["K", "1a", 0, 0, 0], ["Tl", "2i", 0.4153, 0.4304, 0.271], ["Ta", "1b", 0, 0, 0.5], ["Br", "2i", 0.0634, 0.7209, 0.7405], ["Br", "2i", 0.0751, 0.2309, 0.6335], ["Br", "2i", 0.3724, 0.9042, 0.39], ["Br", "2i", 0.4849, 0.7601, 0.0014]], "relaxed_in": "r²SCAN+rVV10", "before_relaxation": {"source": "a calculated one from the Alexandria database", "space_group": "P-1", "cell": {"a": 7.164, "b": 8.042, "c": 9.478, "alpha": 70.83, "beta": 78.7, "gamma": 75.54}, "sites": [["K", "1a", 0, 0, 0], ["Tl", "2i", 0.4447, 0.3746, 0.2478], ["Ta", "1b", 0, 0, 0.5], ["Br", "2i", 0.0429, 0.7407, 0.7448], ["Br", "2i", 0.0924, 0.2086, 0.6147], ["Br", "2i", 0.3495, 0.9071, 0.4021], ["Br", "2i", 0.4314, 0.7535, 0.0288]]}}, "notes_on_the_results": {"notes": ["DFT reaches this structure both by itself and after a learned potential has taken the relaxation's first steps. No distortion of lower symmetry was looked for, except any that an order of spins or orbitals brings, so the crystal may be unstable against one.", "The crystal's relaxation moved far from the starting structure.", "Through its 3 Br, Tl shares an edge with 1 Tl, and a corner with 1 Ta. Through its 6 Br, Ta shares corners with 2 Tl. That count leaves out K.", "The strongest bonds, judged by their lengths, form layers, and the shortest contact between those is Br–Br at 3.56 Å.", "The formation energy is relative to bcc K, hcp Tl, bcc Ta and solid Br₂.", "No moments survive from a start with parallel spins.", "The band gap is direct, at Γ. The valence bands are as high at the zone-boundary point k = (0.5, 0, 0.5), to within 0.01 eV. Here k is in the reciprocal axes of the conventional cell."]}, "run_times": {"relaxation_and_ground_state": ["The learned potential PET-MAD, first guess at the structure, which DFT may not use (12 atoms): 23 s on 4 vCPUs (AMD EPYC).", "Our DFT code, r²SCAN+rVV10 single point, 2 runs (12 atoms, 24 k-points, spin-polarised): 8 to 12 s each on 16 vCPUs (Intel Xeon).", "Our DFT code, r²SCAN+rVV10 single point (12 atoms, 18 k-points): 17 s on 4 vCPUs (Intel Xeon).", "Our DFT code, r²SCAN+rVV10 relaxation, 5 runs (12 atoms): from 6 s (24 k-points, 2 steps) to 16 s (100 k-points, 2 steps) on 16 vCPUs (Intel Xeon), summing to 51 s.", "Our DFT code, r²SCAN+rVV10 single point with band energies, 2 runs (12 atoms, 24 k-points): 12 s (bands at 40 k-points) and 14 s (bands at 91 k-points) on 16 vCPUs (Intel Xeon).", "Our DFT code, r²SCAN+rVV10+SOC single point with band energies, 2 runs (12 atoms, 18 k-points): 18 s (with a search for the band edges over many further k-points) and 20 s (bands at 11 k-points) on 16 vCPUs (Intel Xeon).", "Together these used 39 vCPU-minutes."]}}